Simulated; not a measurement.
{"formula": "RbFe3(CO3)4", "space_group": "C2", "property": "band gap", "method": {"name": "HSE06, without phonons or spin–orbit coupling", "program": "dft", "known_error": "In our tests on 44 magnetic insulators of 3d metals, HSE06 missed the measured gap, mostly an edge of absorption, by 0.7 eV on average, and was usually too wide."}, "notes": ["Whether the gap is direct is judged in the zone of the magnetic cell, which is twice as large as the crystal's primitive cell and folds its bands.", "HSE06 can hold up moments and open a false gap in a compound that is really a metal, as many with one d electron or a mixed valence are.", "The remaining notes are on the crystal's structure and ground state.", "r²SCAN+U can choose the wrong magnetic order, or give one to a crystal that really has none.", "With a U, an order of the d orbitals can distort a crystal far more than it really does."], "caution": "The crystal's structure or ground state is in some doubt; see the notes after the results.", "structure": {"cell": {"a": 7.972, "b": 9.461, "c": 6.205, "beta": 108.37}, "sites": [["Rb", "2a", 0, 0, 0], ["Fe", "2a", 0, 0.4393, 0], ["Fe", "4c", 0.2264, 0.7564, 0.5466], ["C", "2b", 0, 0.0237, 0.5], ["C", "2b", 0, 0.4772, 0.5], ["C", "4c", 0.2215, 0.7133, 0.0444], ["O", "2b", 0, 0.6102, 0.5], ["O", "2b", 0, 0.8845, 0.5], ["O", "4c", 0.0507, 0.4058, 0.3512], ["O", "4c", 0.1198, 0.0855, 0.4421], ["O", "4c", 0.1758, 0.5833, 0.9964], ["O", "4c", 0.1933, 0.7797, 0.2029], ["O", "4c", 0.1956, 0.2758, 0.0831]], "relaxed_in": "r²SCAN+U (U = 2.5 eV on Fe)", "starting_structure": "a calculated one from the Alexandria database"}, "values": {"band_gap_eV": 0.91, "gap_type": "direct", "least_direct_gap_eV": 0.91, "sizes_of_the_largest_moments_within_atomic_spheres_μB": {"Fe": 4.05}}, "ground_state": {"method": "r²SCAN+U", "program": "dft", "energy_above_hull_meV_per_atom": 54, "band_gap_eV": 0.48, "magnetic_order": "antiferromagnetic"}, "notes_on_the_results": {"notes": ["The remaining notes are on the crystal's structure and ground state.", "The crystal's relaxation began in space group R32 with 20 atoms in the primitive cell, and didn't keep that symmetry.", "The pattern of the opposed spins is in doubt, since the order that was lowest in rougher runs seems to lack a change of structure by which the ground state gained."]}, "run_times": {"this_property": ["HSE06 single point with band energies, 2 runs (40 atoms, 18 k-points, bands at 7 k-points, spin-polarised): 5.0 to 5.2 min each on 16 vCPUs (Intel Xeon).", "PBEsol+U single point, 2 runs (40 atoms, 9 k-points, spin-polarised): 20 to 21 s each on 4 vCPUs (AMD EPYC).", "PBEsol+U search for the lowest filling of the orbitals (40 atoms, 9 k-points, spin-polarised, light settings): 7.9 min on 4 vCPUs (AMD EPYC).", "Together these used 3.3 vCPU-hours."]}}